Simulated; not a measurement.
{"formula": "Rb3MnCl5", "space_group": "I4/mcm", "property": "phonon spectrum", "method": {"name": "harmonic phonons by finite displacements in r²SCAN+U+rVV10", "program": "The DFT code for the forces and phonopy 4.13 for the interpolation, with our own scripts for the force constants and sums", "known_error": "In our tests of r²SCAN on magnetic insulators, mostly with a U, the highest optical frequency at Γ, without any longitudinal shift, was typically 1% from the measured one and at worst 35% (17 crystals), and the entropy, which lacks the spins' part, up to 22% too low (4)."}, "notes": ["The force constants are from frozen waves at 4 distinct wavevectors, on a superlattice that is at least 17 Å across.", "The LO–TO splitting is from Born charges and ε∞ found by perturbation theory with PBEsol+U, on the crystal as relaxed in PBEsol+U, with a U of 3.9 eV on Mn, so the longitudinal modes and the highest frequency are less sure than the rest.", "The optical frequencies at Γ are without the shift of the longitudinal modes.", "The sums over the modes are given whether or not the crystal survives to each temperature, and leave out anharmonicity, thermal expansion and the spins' part.", "An instability between the calculated wavevectors could be missed, as could a weak one to a uniform strain.", "The Debye temperature is that of a Debye spectrum with the same mean frequency, and can lie far from the usual one, which rests on the sound waves.", "The dispersion's lines are in the reciprocal axes of the conventional cell, and run from Γ up to the wave that doubles the primitive cell. A point with * is interpolated, which is least sure for the lowest branches, and can make a real mode imaginary. At ζ = 0 the longitudinal modes have their shift for that direction.", "Wavevectors q are in the reciprocal axes of the conventional cell.", "The remaining notes are on the crystal's structure and ground state.", "In our tests on five chlorides and bromides, the gap in r²SCAN with a U was up to 1.5 eV too narrow.", "r²SCAN+U+rVV10 can choose the wrong magnetic order, or give one to a crystal that really has none."], "caution": "Some of these results are doubtful; see the notes after them.", "structure": {"cell": {"a": 8.614, "c": 14.517}, "sites": [["Rb", "4a", 0, 0, 0.25], ["Rb", "8h", 0.1569, 0.6569, 0], ["Mn", "4b", 0, 0.5, 0.25], ["Cl", "4c", 0, 0, 0], ["Cl", "16l", 0.1521, 0.6521, 0.3493]], "relaxed_in": "r²SCAN+U+rVV10 (U = 1.7 eV on Mn)", "starting_structure": "a calculated one from the Alexandria database"}, "values": {"has_imaginary_modes": null, "highest_frequency_cm-1": 337, "optical_frequencies_at_gamma_cm-1": [38, 38, 39, 41, 50, 54, 54, 56, 56, 60, 60, 66, 67, 69, 70, 71, 71, 71, 77, 84, 84, 88, 90, 92, 94, 94, 94, 94, 100, 102, 108, 108, 113, 119, 124, 124, 126, 130, 138, 140, 140, 144, 144, 280, 282, 302, 302, 304, 304, 316, 318], "highest_longitudinal_frequency_at_gamma_cm-1": 337, "frequencies_at_zone_boundary_cm-1": {"q = (0, 0, 1)": [15, 41, 41, 44, 44, 44, 46, 55, 55, 60, 60, 62, 64, 65, 65, 72, 72, 72, 72, 74, 76, 78, 78, 80, 88, 90, 92, 92, 93, 93, 94, 95, 97, 103, 109, 113, 113, 124, 124, 130, 132, 140, 140, 141, 144, 144, 282, 284, 299, 299, 309, 309, 315, 337], "q = (1/2, 1/2, 0)": [18, 33, 38, 42, 43, 51, 51, 53, 53, 56, 58, 59, 59, 62, 62, 63, 66, 69, 70, 70, 79, 81, 84, 85, 86, 87, 87, 90, 92, 94, 95, 98, 100, 104, 111, 113, 113, 119, 129, 130, 132, 136, 142, 142, 146, 154, 281, 282, 299, 304, 305, 314, 317, 323], "q = (1/2, 0, 1/2)": [31, 31, 37, 37, 40, 40, 55, 55, 59, 59, 60, 60, 62, 62, 66, 66, 70, 70, 74, 74, 76, 76, 78, 78, 82, 82, 86, 86, 90, 90, 100, 100, 104, 104, 112, 112, 121, 121, 131, 131, 131, 131, 143, 143, 149, 149, 282, 282, 302, 302, 309, 309, 321, 321]}, "dispersion_cm-1": {"(ζ, 0, 0)": {"ζ = 0": [0, 0, 0, 38, 38, 39, 41, 50, 54, 54, 56, 56, 60, 62, 66, 67, 69, 70, 71, 71, 72, 77, 84, 84, 88, 90, 92, 94, 94, 94, 100, 102, 105, 108, 113, 117, 119, 124, 124, 127, 130, 138, 140, 142, 144, 159, 280, 282, 302, 304, 304, 316, 318, 319], "ζ = 1/2*": [32, 33, 35, 38, 38, 47, 52, 55, 56, 58, 58, 59, 62, 63, 64, 65, 69, 70, 71, 74, 75, 78, 79, 80, 82, 84, 88, 90, 90, 95, 97, 98, 104, 106, 108, 115, 117, 123, 127, 129, 133, 135, 142, 143, 146, 151, 281, 282, 301, 303, 307, 314, 316, 323], "ζ = 1": [15, 41, 41, 44, 44, 44, 46, 55, 55, 60, 60, 62, 64, 65, 65, 72, 72, 72, 72, 74, 76, 78, 78, 80, 88, 90, 92, 92, 93, 93, 94, 95, 97, 103, 109, 113, 113, 124, 124, 130, 132, 140, 140, 141, 144, 144, 282, 284, 299, 299, 309, 309, 315, 337]}, "(ζ, ζ, 0)": {"ζ = 0": [0, 0, 0, 38, 38, 39, 41, 50, 54, 54, 56, 56, 60, 62, 66, 67, 69, 70, 71, 71, 72, 77, 84, 84, 88, 90, 92, 94, 94, 94, 100, 102, 105, 108, 113, 117, 119, 124, 124, 127, 130, 138, 140, 142, 144, 159, 280, 282, 302, 304, 304, 316, 318, 319], "ζ = 1/4*": [23, 27, 28, 38, 39, 39, 51, 53, 55, 58, 58, 58, 61, 62, 64, 65, 67, 68, 69, 70, 75, 78, 79, 82, 85, 85, 88, 89, 93, 97, 98, 101, 107, 108, 110, 112, 120, 121, 128, 129, 129, 135, 141, 143, 145, 158, 281, 282, 302, 303, 304, 315, 317, 321], "ζ = 1/2": [18, 33, 38, 42, 43, 51, 51, 53, 53, 56, 58, 59, 59, 62, 62, 63, 66, 69, 70, 70, 79, 81, 84, 85, 86, 87, 87, 90, 92, 94, 95, 98, 100, 104, 111, 113, 113, 119, 129, 130, 132, 136, 142, 142, 146, 154, 281, 282, 299, 304, 305, 314, 317, 323]}, "(0, 0, ζ)": {"ζ = 0": [0, 0, 0, 38, 38, 41, 50, 50, 54, 54, 56, 56, 60, 60, 66, 67, 69, 70, 71, 71, 71, 82, 84, 84, 88, 90, 92, 94, 94, 94, 94, 102, 108, 108, 113, 119, 124, 124, 126, 130, 133, 138, 140, 140, 144, 144, 280, 282, 302, 302, 304, 304, 316, 337], "ζ = 1/2*": [24, 24, 31, 33, 45, 45, 45, 54, 55, 55, 58, 58, 60, 60, 63, 68, 68, 72, 73, 76, 81, 82, 82, 83, 87, 87, 88, 89, 91, 93, 93, 101, 110, 111, 111, 113, 115, 124, 124, 129, 135, 139, 140, 140, 144, 144, 281, 283, 300, 300, 307, 307, 316, 337], "ζ = 1": [15, 41, 41, 44, 44, 44, 46, 55, 55, 60, 60, 62, 64, 65, 65, 72, 72, 72, 72, 74, 76, 78, 78, 80, 88, 90, 92, 92, 93, 93, 94, 95, 97, 103, 109, 113, 113, 124, 124, 130, 132, 140, 140, 141, 144, 144, 282, 284, 299, 299, 309, 309, 315, 337]}}, "density_of_states": {"bin_width_cm-1": 20, "percent_of_modes": [0, 7, 15, 19, 18, 10, 9, 7, 0, 0, 0, 0, 0, 0, 4, 9, 2]}, "mean_frequency_cm-1": 117, "mean_frequency_by_element_cm-1": {"Rb": 71, "Mn": 177, "Cl": 133}, "debye_temperature_of_the_mean_frequency_K": 225, "widest_gap_cm-1": 121, "branch_groups": [{"branches": 46, "range_cm-1": [0, 159], "kinetic_energy_percent": {"Cl": 53, "Rb": 39}}, {"branches": 2, "range_cm-1": [280, 284], "kinetic_energy_percent": {"Cl": 99}}, {"branches": 6, "range_cm-1": [299, 337], "kinetic_energy_percent": {"Cl": 60, "Mn": 39}}], "zero_point_energy_meV_per_atom": 21.8, "vibrational_free_energy_meV_per_atom": {"50 K": 20, "100 K": 12, "200 K": -17, "298 K": -58, "600 K": -228, "1000 K": -513}, "vibrational_entropy_J_per_K_mol_atoms": {"50 K": 9.0, "100 K": 20.5, "200 K": 35.4, "298 K": 44.8, "600 K": 61.9, "1000 K": 74.6}, "isochoric_heat_capacity_J_per_K_mol_atoms": {"50 K": 13.3, "100 K": 19.5, "200 K": 23.0, "298 K": 24.0, "600 K": 24.7, "1000 K": 24.9}, "isochoric_specific_heat_at_298_K_J_per_g_K": 0.442, "mean_on_site_force_constant_N_per_m": {"Rb": 29, "Mn": 142, "Cl": 52}, "rms_displacement_along_one_axis_at_298_K_Å": null, "rms_displacement_along_one_axis_at_0_K_Å": null, "rms_displacement_by_axis_at_298_K_Å": null}, "ground_state": {"method": "r²SCAN+U+rVV10", "program": "dft", "energy_above_hull_meV_per_atom": 19, "magnetic_order": "antiferromagnetic"}, "notes_on_the_results": {"notes": ["The zone's boundary is listed only where a wave doubles the cell. The softest mode there has 75% of its kinetic energy on Cl and 25% on Rb. Cl moves furthest.", "A mode at Γ or on the zone's boundary is too soft, beside the calculation's noise, to be sure of its frequency or that it's real, so the displacements are unsettled and may be far off, and the sums at 50 to 200 K are less sure than the rest.", "The forces are those of its calculated antiferromagnetic order at 0 K."]}, "run_times": {"this_property": ["r²SCAN+U+rVV10 single point (18 atoms, 32 k-points, spin-polarised): 80 s on 4 vCPUs (Intel Xeon).", "r²SCAN+U+rVV10 single point, 41 runs (spin-polarised): from 20 s (18 atoms, 32 k-points) to 2.0 min (36 atoms, 16 k-points) on 16 vCPUs (Intel Xeon), summing to 41 min.", "PBEsol+U single point, 2 runs (18 atoms, spin-polarised): 24 s (16 k-points) and 51 s (75 k-points) on 4 vCPUs (Intel Xeon).", "PBEsol+U relaxation (18 atoms, 16 k-points, spin-polarised, 5 steps): 37 s on 4 vCPUs (Intel Xeon).", "PBEsol+U single point with band energies, 2 runs (18 atoms, 75 k-points, spin-polarised): 33 s (bands at 22 k-points) and 48 s (bands at 37 k-points) on 16 vCPUs (Intel Xeon).", "PBEsol+U DFPT permittivity and Born charges with their ground state (18 atoms, 16 k-points, further k-points of its own for the field's response, spin-polarised): 31 s on 16 vCPUs (Intel Xeon).", "phonopy, phonon spectrum and thermal properties from given force constants (18 atoms): 6 s on 4 vCPUs (Intel Xeon).", "phonopy, phonon density of states from given force constants (18 atoms): 2 s on 4 vCPUs (Intel Xeon).", "phonopy, phonon dispersion from given force constants (18 atoms): 2 s on 4 vCPUs (Intel Xeon).", "Together these used 12 vCPU-hours."]}}